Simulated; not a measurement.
{"formula": "PbTiO3", "space_group": "P4mm", "property": "point defect", "of": {"defect": "interstitial Co"}, "method": {"name": "HSE06 supercell at one k-point, with the atoms relaxed from where r²SCAN left them after a search in PBEsol, and corrected for its size", "program": "VASP 6.6.1, with our DFT code for the band gap and the permittivities, and pydefect 0.10.1 for the correction", "known_error": "Twelve levels of V to Ni in five semiconductors, none an oxide or halide, lay 0.2 eV too near the valence band on average and up to 0.75; those tests had no relaxation in the hybrid. This method failed a later check on impurities of many sorts, though it would have passed without the cases in Ge. It missed 11 of 52 measured levels, and we allowed at most a fifth. With each missed one put at a band edge, it was off by 17% of the gap on average, and a guess of mid-gap by 24%. That leaves out 54 more, which it hadn't settled or hadn't been run for. Of the 33 in hosts other than Ge it missed 2, and was off by 9%, against that guess's 24%."}, "notes": ["Charges from +4 to +1 were calculated, in a supercell of 60 atoms whose images lie 9.7 Å apart. There, at one mean-value k-point, away from Γ, VASP relaxed 22 defect structures with PBEsol, and then, with r²SCAN, the best at each charge that the defect held. A relaxation stops, often at its first step in the second functional, once it is predicted to gain under 4 meV more in the first or 8 meV in the second, and that gain is counted. One that runs out of steps may have up to 50 meV left. The size correction (after Kumagai and Oba) uses a static permittivity of 17 to 52 by axis.", "Only its likeliest places were calculated, so a lower one may have been missed. Only the nearest neighbours are listed, so longer bonds may be left out.", "The remaining notes are on the crystal's structure and ground state.", "The gap in r²SCAN is typically 20 to 30% too narrow, by our tests."], "caution": "Some of these results are doubtful; see the notes after them.", "values": {"stable_charges": null, "transition_levels": null}, "structure": {"cell": {"a": 3.842, "c": 4.486}, "sites": [["Pb", "1a", 0, 0, 0], ["Ti", "1b", 0.5, 0.5, 0.4515], ["O", "1b", 0.5, 0.5, 0.8397], ["O", "2c", 0.5, 0, 0.3486]], "relaxed_in": "r²SCAN", "starting_structure": "a measured one from the Crystallography Open Database"}, "ground_state": {"method": "r²SCAN", "program": "our DFT code", "energy_above_hull_meV_per_atom": 0, "magnetic_order": "none"}, "notes_on_the_results": {"notes": ["The defect's levels aren't settled, since at a charge of +1 a run didn't finish or didn't settle. The study goes on without counting those runs of the defect, so none of the numbers below is settled.", "VASP then relaxed the perfect cell and four of the defect's structures in HSE06, on the same lattice. The perfect cell's atoms moved by up to 0.03 Å, which gained 0.11 eV, and the defect's structures were given the same moves beforehand. The valence-band top is the perfect cell's highest level, moved by r²SCAN's step from its k-point to the true top. The gap of 3.12 eV is HSE06's by our DFT code on r²SCAN's structure, plus the 0.06 eV by which relaxing widened it at the cell's k-point. These values leave out spin–orbit coupling, which narrows the ground state's gap by 0.02 eV.", "As the Fermi level rises through the gap, the defect's charge goes from +3 to +2, then +1, then 0. (+3/+2) lies 0.67 eV above the valence-band top and 2.45 eV below the conduction-band bottom. (+2/+1) lies 2.02 eV above the valence-band top and 1.11 eV below the conduction-band bottom. (+1/0) is shallow: no deeper state of its electron was found, and a hydrogen-like model with a calculated band mass of 1 free-electron masses binds it by roughly 0.011 eV.", "Counting from the valence-band top, the study from r²SCAN's energies, in HSE06's gap of 3.06 eV on r²SCAN's structure, has (+3/+2) at 0.66 eV; (+2/+1) at 1.69 eV; (+1/0) shallow, about 0.011 eV from the conduction-band bottom by a hydrogen-like model.", "At a charge of +3, with two unpaired electrons and 90% of the atoms' spin on one Co, it has 4 O at 1.81 Å, and one Pb atom has moved 1.1 Å away from it. At a charge of +2, with one unpaired electron and 89% of the atoms' spin on one Co, it has 4 O at 1.83 to 1.88 Å, and one Pb atom has moved 1.0 Å away from it. At a charge of +1, it has 4 O at 1.91 Å, and one Pb atom has moved 0.8 Å away from it.", "The defect's own relaxation in HSE06 gained 0.07 eV at +4, 0.05 eV at +3, 0.04 eV at +2 and 0.02 eV at +1.", "At a charge of +1 the defect can capture a hole from the valence-band top, which frees 2.02 eV. Its luminescence isn't settled, since its levels aren't, so these numbers are only for information. The atoms then move, by 3.0 amu^½ Å in mass-weighted distance, and give 0.72 eV to phonons, so the emission peaks at 1.30 eV. Of that relaxation, 0.26 eV is the correction for the cell's size, mostly for the ions' polarisation beyond it. The motion and its forces are only those within the cell. By the forces that set off that motion, the phonons' mean energy is 49 meV, and so the Huang–Rhys factor is 15. That makes the band 0.44 eV wide at half its height in the cold, and 0.51 eV at 300 K. The two states' parabolas cross 0.59 eV up, which is the classical barrier to capture without light. Any error in HSE06's gap passes into these energies.", "At a charge of +1 at least one starting structure didn't settle, or rearranged the whole cell, and is left out. Where Co has a partly filled d or f shell, its levels are less sure, since its starting structures and spins come from semilocal functionals, and a hybrid too can misplace such a shell. No run was made at a charge of 0, so a deeper state there isn't ruled out. No run was made at a negative charge, since the search stops where PBEsol shows no level of the defect's own for more electrons, so such a state isn't ruled out.", "No functional gave this defect settled charges or levels, so there are none to compare.", "The remaining notes are on the crystal's structure and ground state.", "Its cell's c ends 8% longer than in the measured structure from which it began, which is beyond the usual error."]}, "run_times": {"this_property": ["Our DFT code, r²SCAN single point, 2 runs (5 atoms): 3 s (150 k-points) and 5 s (588 k-points) on 4 vCPUs (AMD EPYC).", "Our DFT code, HSE06 single point with band energies (5 atoms, 180 k-points, bands at 2 k-points): 19 s on 16 vCPUs (AMD EPYC).", "Our DFT code, r²SCAN single point with band energies (5 atoms, 256 k-points, bands at 4 k-points): 7 s on 4 vCPUs (Intel Xeon).", "Our DFT code, r²SCAN DFPT Γ-point phonons, permittivity and Born charges with their ground state (5 atoms, 150 k-points, further k-points of its own for the field's response): 19 s on 4 vCPUs (Intel Xeon 6975P-C).", "pydefect, finite-size charge corrections, 36 runs: 2 to 4 s each on 4 vCPUs, summing to 93 s.", "Its runs, timed or not, include those on the perfect crystal, and the semilocal search for the defect's structures."]}}